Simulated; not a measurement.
{"material": "amorphous Nb₀.₇La₀.₃O₂.₂ on 4H-SiC", "family": "amorphous insulators on GaN and silicon carbide", "design": {"channel": "4H-SiC", "host": "Nb", "guest": "La", "share": 0.3, "nitrogen": 0}, "what": "one periodic stack of amorphous Nb₀.₇La₀.₃O₂.₂ and 4H-SiC(0001), with two interfaces", "formula": "La9Nb21C120H24O78Si120", "method": "Quenched from the melt with the learned potential PET-MAD, and partly relaxed in r²SCAN with the channel's inner planes held. The barriers use this stack's line-up, HSE06 edges for the channel, and dielectric-dependent PBE0 edges for the vibrating glass. The channel is two mirrored halves, whose backs are capped with hydrogen and face each other across a gap.", "check_against_measurements": {"summary": "Barriers for holes were compared with 18 photoemission values from three groups, mostly of simple oxides on GaN. A change of insulator within one group's values was 0.63 eV off, against 1.03 eV for predicting no change, but among the metal oxides alone it was hardly better than predicting no change. Barriers for electrons failed the same check (1.6 eV off, no better than no change), and oxynitrides, the interface's own dipole and the other properties are unchecked.", "properties": {"barrier for holes": {"bar": "missed, with an error in a change of 0.63 eV, where 0.5 was allowed and predicting no change gives 1.03", "least_change_taken_as_resolved": "0.65 eV"}}, "failed": {"barrier for electrons": "an error in a change of 1.63 eV, against a bar of 0.50 and 1.60 for predicting no change"}}, "known_limit": "Against 12 measured cases on GaN and SiC, ten of this method's conduction edges were within about 0.8 eV, as often high as low. MgO's was about 3 eV too low, and that of an oxide of Al and Ti 1.5 eV too high. So a change in the barrier for electrons between insulators was no better than predicting none.", "caveats": ["By our own rule, a cell is partly crystallised if its cations' strongest Bragg peak is over half a perfect crystal's. Glassy ones have 0.15 to 0.4 of it, and some lie between.", "The hybrid's gaps of these glasses can miss those of real films by about 2 eV either way. Silica's is 9.9 eV against a measured 8.9 (Afanas'ev and Stesmans, 2000), and MgO's barriers on GaN are 2.3 eV for holes and 0.1 for electrons, against a measured 1.2 and 2.8 (Supardan and colleagues, 2019)."], "quench_ps": 14.4, "partly_crystallised": false, "strongest_bragg_peak_of_the_cations": 0.272, "barriers_ev": {"electrons": -0.166, "holes": 2.432}, "r2scan_gap_at_one_k_point_ev": 1.598, "largest_force_left_ev_angstrom": 0.267, "structure_from_learned_potential": {"lattice_angstrom": [[9.228, 5.328, 0.0], [-9.228, 5.328, 0.0], [0.0, 0.0, 46.51]], "sites_fractional": [["Si", 0.9957, 0.5034, 0.5888], ["Si", 0.1613, 0.8331, 0.5881], ["Si", 0.9986, 0.0015, 0.5898], ["Si", 0.165, 0.3371, 0.5902], ["Si", 0.3306, 0.6748, 0.5898], ["Si", 0.3243, 0.1638, 0.5903], ["Si", 0.5013, 0.5024, 0.5892], ["Si", 0.6589, 0.8284, 0.5901], ["Si", 0.4963, 1.0, 0.5897], ["Si", 0.6647, 0.3346, 0.5891], ["Si", 0.8311, 0.6678, 0.588], ["Si", 0.8313, 0.1716, 0.5896], ["C", 0.1624, 0.6675, 0.5752], ["C", 0.3298, 0.0002, 0.5761], ["C", 0.1629, 0.1695, 0.576], ["C", 0.3328, 0.5046, 0.5774], ["C", 0.4982, 0.8357, 0.5754], ["C", 0.4951, 0.3311, 0.577], ["C", 0.6654, 0.6675, 0.5751], ["C", 0.8295, 0.0007, 0.5777], ["C", 0.6635, 0.1672, 0.5761], ["C", 0.8292, 0.5005, 0.5749], ["C", 0.9971, 0.8355, 0.5752], ["C", 0.9987, 0.3365, 0.5763], ["Si", 0.166, 0.6668, 0.5349], ["Si", 0.3328, 0.0001, 0.5353], ["Si", 0.166, 0.1673, 0.5354], ["Si", 0.3332, 0.501, 0.5358], ["Si", 0.4997, 0.8338, 0.5352], ["Si", 0.4989, 0.3326, 0.5356], ["Si", 0.6664, 0.6669, 0.5349], ["Si", 0.8325, 0.0001, 0.5359], ["Si", 0.666, 0.1665, 0.5353], ["Si", 0.8325, 0.5, 0.5347], ["Si", 0.9996, 0.8339, 0.5348], ["Si", 0.9999, 0.3338, 0.5353], ["C", 0.1667, 0.5, 0.5217], ["C", 0.3333, 0.8333, 0.5217], ["C", 0.1667, 1.0, 0.5217], ["C", 0.3333, 0.3333, 0.5217], ["C", 0.5, 0.6667, 0.5217], ["C", 0.5, 0.1667, 0.5217], ["C", 0.6667, 0.5, 0.5217], ["C", 0.8333, 0.8333, 0.5217], ["C", 0.6667, 1.0, 0.5217], ["C", 0.8333, 0.3333, 0.5217], ["C", 0.0, 0.6667, 0.5217], ["C", 0.0, 0.1667, 0.5217], ["Si", 0.1667, 0.5, 0.4809], ["Si", 0.3333, 0.8333, 0.4809], ["Si", 0.1667, 1.0, 0.4809], ["Si", 0.3333, 0.3333, 0.4809], ["Si", 0.5, 0.6667, 0.4809], ["Si", 0.5, 0.1667, 0.4809], ["Si", 0.6667, 0.5, 0.4809], ["Si", 0.8333, 0.8333, 0.4809], ["Si", 0.6667, 1.0, 0.4809], ["Si", 0.8333, 0.3333, 0.4809], ["Si", 0.0, 0.6667, 0.4809], ["Si", 0.0, 0.1667, 0.4809], ["C", 0.1667, 0.6667, 0.4674], ["C", 0.3333, 0.0, 0.4674], ["C", 0.1667, 0.1667, 0.4674], ["C", 0.3333, 0.5, 0.4674], ["C", 0.5, 0.8333, 0.4674], ["C", 0.5, 0.3333, 0.4674], ["C", 0.6667, 0.6667, 0.4674], ["C", 0.8333, 0.0, 0.4674], ["C", 0.6667, 0.1667, 0.4674], ["C", 0.8333, 0.5, 0.4674], ["C", 0.0, 0.8333, 0.4674], ["C", 0.0, 0.3333, 0.4674], ["Si", 0.1667, 0.6667, 0.4268], ["Si", 0.3333, 0.0, 0.4268], ["Si", 0.1667, 0.1667, 0.4268], ["Si", 0.3333, 0.5, 0.4268], ["Si", 0.5, 0.8333, 0.4268], ["Si", 0.5, 0.3333, 0.4268], ["Si", 0.6667, 0.6667, 0.4268], ["Si", 0.8333, 0.0, 0.4268], ["Si", 0.6667, 0.1667, 0.4268], ["Si", 0.8333, 0.5, 0.4268], ["Si", 0.0, 0.8333, 0.4268], ["Si", 0.0, 0.3333, 0.4268], ["C", 1.0, 0.5, 0.4134], ["C", 0.1667, 0.8333, 0.4134], ["C", 0.0, 0.0, 0.4134], ["C", 0.1667, 0.3333, 0.4134], ["C", 0.3333, 0.6667, 0.4134], ["C", 0.3333, 0.1667, 0.4134], ["C", 0.5, 0.5, 0.4134], ["C", 0.6667, 0.8333, 0.4134], ["C", 0.5, 1.0, 0.4134], ["C", 0.6667, 0.3333, 0.4134], ["C", 0.8333, 0.6667, 0.4134], ["C", 0.8333, 0.1667, 0.4134], ["Si", 1.0, 0.5, 0.3727], ["Si", 0.1667, 0.8333, 0.3727], ["Si", 0.0, 0.0, 0.3727], ["Si", 0.1667, 0.3333, 0.3727], ["Si", 0.3333, 0.6667, 0.3727], ["Si", 0.3333, 0.1667, 0.3727], ["Si", 0.5, 0.5, 0.3727], ["Si", 0.6667, 0.8333, 0.3727], ["Si", 0.5, 1.0, 0.3727], ["Si", 0.6667, 0.3333, 0.3727], ["Si", 0.8333, 0.6667, 0.3727], ["Si", 0.8333, 0.1667, 0.3727], ["C", 0.1667, 0.6667, 0.3591], ["C", 0.3333, 0.0, 0.3591], ["C", 0.1667, 0.1667, 0.3591], ["C", 0.3333, 0.5, 0.3591], ["C", 0.5, 0.8333, 0.3591], ["C", 0.5, 0.3333, 0.3591], ["C", 0.6667, 0.6667, 0.3591], ["C", 0.8333, 0.0, 0.3591], ["C", 0.6667, 0.1667, 0.3591], ["C", 0.8333, 0.5, 0.3591], ["C", 0.0, 0.8333, 0.3591], ["C", 0.0, 0.3333, 0.3591], ["H", 0.1667, 0.6667, 0.3361], ["H", 0.3333, 0.0, 0.3361], ["H", 0.1667, 0.1667, 0.3361], ["H", 0.3333, 0.5, 0.3361], ["H", 0.5, 0.8333, 0.3361], ["H", 0.5, 0.3333, 0.3361], ["H", 0.6667, 0.6667, 0.3361], ["H", 0.8333, 0.0, 0.3361], ["H", 0.6667, 0.1667, 0.3361], ["H", 0.8333, 0.5, 0.3361], ["H", 0.0, 0.8333, 0.3361], ["H", 0.0, 0.3333, 0.3361], ["Si", 0.0046, 0.4993, 0.0003], ["Si", 0.1681, 0.8326, 0.0014], ["Si", 0.0001, 0.0002, 0.0], ["Si", 0.1674, 0.3337, 1.0], ["Si", 0.3365, 0.6688, 0.0005], ["Si", 0.3314, 0.1646, 0.0004], ["Si", 0.5034, 0.5035, 0.9978], ["Si", 0.6658, 0.8353, 0.9984], ["Si", 0.4995, 0.0011, 0.9999], ["Si", 0.6675, 0.3331, 0.9973], ["Si", 0.8371, 0.6651, 0.9986], ["Si", 0.8348, 0.1668, 0.9996], ["C", 0.1689, 0.6671, 0.0139], ["C", 0.3334, 0.0003, 0.0141], ["C", 0.1661, 0.1668, 0.0134], ["C", 0.3349, 0.5004, 0.0129], ["C", 0.5011, 0.8349, 0.0134], ["C", 0.5004, 0.3336, 0.0119], ["C", 0.6698, 0.6689, 0.0121], ["C", 0.8337, 0.9998, 0.0129], ["C", 0.6682, 0.1678, 0.0126], ["C", 0.835, 0.4982, 0.0126], ["C", 0.001, 0.834, 0.0132], ["C", 0.001, 0.332, 0.0138], ["Si", 0.167, 0.6667, 0.0544], ["Si", 0.3335, 0.0003, 0.0544], ["Si", 0.1665, 0.1668, 0.0542], ["Si", 0.3339, 0.5, 0.0538], ["Si", 0.5004, 0.8335, 0.054], ["Si", 0.5005, 0.3337, 0.0533], ["Si", 0.6672, 0.667, 0.0532], ["Si", 0.8331, 0.9997, 0.0538], ["Si", 0.6672, 0.1673, 0.0536], ["Si", 0.8331, 0.4993, 0.0535], ["Si", 0.9996, 0.8333, 0.054], ["Si", 0.9999, 0.3329, 0.0542], ["C", 0.1667, 0.5, 0.0676], ["C", 0.3333, 0.8333, 0.0676], ["C", 0.1667, 1.0, 0.0676], ["C", 0.3333, 0.3333, 0.0676], ["C", 0.5, 0.6667, 0.0676], ["C", 0.5, 0.1667, 0.0676], ["C", 0.6667, 0.5, 0.0676], ["C", 0.8333, 0.8333, 0.0676], ["C", 0.6667, 1.0, 0.0676], ["C", 0.8333, 0.3333, 0.0676], ["C", 0.0, 0.6667, 0.0676], ["C", 0.0, 0.1667, 0.0676], ["Si", 0.1667, 0.5, 0.1083], ["Si", 0.3333, 0.8333, 0.1083], ["Si", 0.1667, 1.0, 0.1083], ["Si", 0.3333, 0.3333, 0.1083], ["Si", 0.5, 0.6667, 0.1083], ["Si", 0.5, 0.1667, 0.1083], ["Si", 0.6667, 0.5, 0.1083], ["Si", 0.8333, 0.8333, 0.1083], ["Si", 0.6667, 1.0, 0.1083], ["Si", 0.8333, 0.3333, 0.1083], ["Si", 0.0, 0.6667, 0.1083], ["Si", 0.0, 0.1667, 0.1083], ["C", 0.1667, 0.6667, 0.1218], ["C", 0.3333, 0.0, 0.1218], ["C", 0.1667, 0.1667, 0.1218], ["C", 0.3333, 0.5, 0.1218], ["C", 0.5, 0.8333, 0.1218], ["C", 0.5, 0.3333, 0.1218], ["C", 0.6667, 0.6667, 0.1218], ["C", 0.8333, 0.0, 0.1218], ["C", 0.6667, 0.1667, 0.1218], ["C", 0.8333, 0.5, 0.1218], ["C", 0.0, 0.8333, 0.1218], ["C", 0.0, 0.3333, 0.1218], ["Si", 0.1667, 0.6667, 0.1624], ["Si", 0.3333, 0.0, 0.1624], ["Si", 0.1667, 0.1667, 0.1624], ["Si", 0.3333, 0.5, 0.1624], ["Si", 0.5, 0.8333, 0.1624], ["Si", 0.5, 0.3333, 0.1624], ["Si", 0.6667, 0.6667, 0.1624], ["Si", 0.8333, 0.0, 0.1624], ["Si", 0.6667, 0.1667, 0.1624], ["Si", 0.8333, 0.5, 0.1624], ["Si", 0.0, 0.8333, 0.1624], ["Si", 0.0, 0.3333, 0.1624], ["C", 1.0, 0.5, 0.1758], ["C", 0.1667, 0.8333, 0.1758], ["C", 0.0, 0.0, 0.1758], ["C", 0.1667, 0.3333, 0.1758], ["C", 0.3333, 0.6667, 0.1758], ["C", 0.3333, 0.1667, 0.1758], ["C", 0.5, 0.5, 0.1758], ["C", 0.6667, 0.8333, 0.1758], ["C", 0.5, 1.0, 0.1758], ["C", 0.6667, 0.3333, 0.1758], ["C", 0.8333, 0.6667, 0.1758], ["C", 0.8333, 0.1667, 0.1758], ["Si", 1.0, 0.5, 0.2165], ["Si", 0.1667, 0.8333, 0.2165], ["Si", 0.0, 0.0, 0.2165], ["Si", 0.1667, 0.3333, 0.2165], ["Si", 0.3333, 0.6667, 0.2165], ["Si", 0.3333, 0.1667, 0.2165], ["Si", 0.5, 0.5, 0.2165], ["Si", 0.6667, 0.8333, 0.2165], ["Si", 0.5, 1.0, 0.2165], ["Si", 0.6667, 0.3333, 0.2165], ["Si", 0.8333, 0.6667, 0.2165], ["Si", 0.8333, 0.1667, 0.2165], ["C", 0.1667, 0.6667, 0.2301], ["C", 0.3333, 0.0, 0.2301], ["C", 0.1667, 0.1667, 0.2301], ["C", 0.3333, 0.5, 0.2301], ["C", 0.5, 0.8333, 0.2301], ["C", 0.5, 0.3333, 0.2301], ["C", 0.6667, 0.6667, 0.2301], ["C", 0.8333, 0.0, 0.2301], ["C", 0.6667, 0.1667, 0.2301], ["C", 0.8333, 0.5, 0.2301], ["C", 0.0, 0.8333, 0.2301], ["C", 0.0, 0.3333, 0.2301], ["H", 0.1667, 0.6667, 0.2531], ["H", 0.3333, 0.0, 0.2531], ["H", 0.1667, 0.1667, 0.2531], ["H", 0.3333, 0.5, 0.2531], ["H", 0.5, 0.8333, 0.2531], ["H", 0.5, 0.3333, 0.2531], ["H", 0.6667, 0.6667, 0.2531], ["H", 0.8333, 0.0, 0.2531], ["H", 0.6667, 0.1667, 0.2531], ["H", 0.8333, 0.5, 0.2531], ["H", 0.0, 0.8333, 0.2531], ["H", 0.0, 0.3333, 0.2531], ["Nb", 0.1065, 0.9934, 0.8795], ["O", 0.0078, 0.0009, 0.625], ["O", 0.3729, 0.4943, 0.8482], ["O", 0.1492, 0.8269, 0.6239], ["O", 0.6687, 0.2189, 0.9009], ["Nb", 0.3425, 0.8492, 0.6531], ["O", 0.6352, 0.5859, 0.8449], ["O", 0.0264, 0.4994, 0.9655], ["O", 0.311, 0.4901, 0.911], ["Nb", 0.8137, 0.335, 0.6521], ["O", 0.6667, 0.3336, 0.9622], ["O", 0.4995, 0.6042, 0.7117], ["O", 0.4387, 0.0135, 0.8238], ["O", 0.1457, 0.6117, 0.9131], ["Nb", 0.8917, 0.0769, 0.8379], ["O", 0.7315, 0.1142, 0.8442], ["O", 0.1571, 0.684, 0.6702], ["O", 0.9707, 0.0859, 0.8018], ["O", 0.2347, 0.235, 0.6742], ["O", 0.7237, 0.775, 0.6745], ["O", 0.1653, 0.6832, 0.7315], ["O", 0.0106, 0.8342, 0.6743], ["O", 0.6814, 0.3363, 0.6244], ["Nb", 0.1886, 0.3794, 0.6666], ["O", 0.1695, 0.9491, 0.7948], ["O", 0.8444, 0.1638, 0.9639], ["O", 0.0052, 0.9615, 0.7393], ["O", 0.9821, 0.5106, 0.6238], ["Nb", 0.7423, 0.2791, 0.8641], ["La", 0.7208, 0.1782, 0.7406], ["Nb", 0.6154, 0.527, 0.7224], ["Nb", 0.5457, 0.7041, 0.8552], ["O", 0.492, 0.0022, 0.9653], ["Nb", 0.4896, 0.2755, 0.7661], ["O", 0.3609, 0.5512, 0.663], ["Nb", 0.0874, 0.1923, 0.7674], ["O", 0.8806, 0.5179, 0.6752], ["O", 0.1647, 0.3418, 0.6257], ["La", 0.4727, 0.338, 0.9292], ["O", 0.0131, 0.8535, 0.9128], ["La", 0.7258, 0.9901, 0.6604], ["O", 0.4882, 0.9928, 0.625], ["La", 0.2063, 0.9314, 0.7448], ["O", 0.0222, 0.3327, 0.917], ["O", 0.9008, 0.4163, 0.727], ["La", 0.749, 0.7433, 0.9289], ["O", 0.5073, 0.511, 0.963], ["La", 0.8655, 0.4749, 0.9281], ["O", 0.6011, 0.4814, 0.6786], ["Nb", 0.536, 0.9125, 0.809], ["Nb", 0.4814, 0.3903, 0.8444], ["O", 0.2137, 0.1442, 0.8517], ["O", 0.801, 0.6878, 0.7234], ["O", 0.9268, 0.9528, 0.863], ["O", 0.5141, 0.4816, 0.7598], ["La", 0.1689, 0.4982, 0.8699], ["Nb", 0.1521, 0.0455, 0.6562], ["O", 0.0172, 0.2523, 0.8515], ["Nb", 0.986, 0.684, 0.651], ["O", 0.1603, 0.3318, 0.9641], ["O", 0.3342, 0.665, 0.9649], ["La", 0.5983, 0.9852, 0.9275], ["Nb", 0.2063, 0.5197, 0.9386], ["O", 0.4755, 0.8605, 0.6773], ["O", 0.2841, 0.9865, 0.6704], ["O", 0.134, 0.1333, 0.9142], ["O", 0.6935, 0.5224, 0.9126], ["O", 0.3106, 0.146, 0.9648], ["O", 0.2965, 0.0232, 0.9109], ["O", 0.708, 0.1989, 0.6783], ["O", 0.4011, 0.2505, 0.8101], ["O", 0.9163, 0.4414, 0.8715], ["O", 0.8517, 0.6648, 0.9639], ["O", 0.4053, 0.751, 0.8448], ["O", 0.5879, 0.7705, 0.8923], ["O", 0.009, 0.0082, 0.9637], ["O", 0.255, 0.1851, 0.7543], ["O", 0.6622, 0.3119, 0.7784], ["O", 0.1855, 0.3828, 0.778], ["O", 0.5231, 0.5114, 0.6239], ["O", 0.4476, 0.3161, 0.8793], ["Nb", 0.871, 0.8966, 0.7094], ["O", 0.4418, 0.0837, 0.7538], ["O", 0.845, 0.671, 0.6234], ["Nb", 0.0563, 0.5333, 0.706], ["O", 0.9733, 0.0391, 0.6799], ["O", 0.2934, 0.1431, 0.6249], ["O", 0.8337, 0.0255, 0.9148], ["O", 0.6424, 0.3375, 0.8418], ["La", 0.3446, 0.5804, 0.7511], ["Nb", 0.1699, 0.977, 0.9405], ["O", 0.6413, 0.8079, 0.6246], ["O", 0.3263, 0.7056, 0.6239], ["O", 0.744, 0.959, 0.7161], ["Nb", 0.9858, 0.1636, 0.9352], ["O", 0.001, 0.3624, 0.6695], ["O", 0.5754, 0.3307, 0.7264], ["O", 0.4187, 0.7754, 0.7833], ["O", 0.6739, 0.8603, 0.8285], ["O", 0.669, 0.0401, 0.7845], ["O", 0.9586, 0.197, 0.7435], ["Nb", 0.2786, 0.0387, 0.8253], ["O", 0.6615, 0.8463, 0.9633], ["Nb", 0.5626, 0.608, 0.6602], ["O", 0.8298, 0.1902, 0.6251], ["O", 0.1851, 0.4579, 0.7082], ["O", 0.172, 0.8408, 0.9656], ["O", 0.1711, 0.8926, 0.8563]]}, "structure_after_r2scan": {"lattice_angstrom": [[9.228, 5.328, 0.0], [-9.228, 5.328, 0.0], [0.0, 0.0, 46.51]], "sites_fractional": [["Si", 0.9974, 0.5017, 0.5888], ["Si", 0.1632, 0.8323, 0.5883], ["Si", 0.0001, 0.9997, 0.5898], ["Si", 0.1664, 0.3346, 0.5898], ["Si", 0.3322, 0.6725, 0.5896], ["Si", 0.3265, 0.1624, 0.5901], ["Si", 0.5027, 0.5012, 0.5896], ["Si", 0.6609, 0.8282, 0.5901], ["Si", 0.4973, 0.9985, 0.5896], ["Si", 0.6664, 0.3329, 0.5895], ["Si", 0.8328, 0.6664, 0.5884], ["Si", 0.833, 0.1695, 0.5895], ["C", 0.1638, 0.6664, 0.5754], ["C", 0.3311, 0.9991, 0.5761], ["C", 0.1645, 0.1677, 0.5759], ["C", 0.3341, 0.5029, 0.5774], ["C", 0.4993, 0.8344, 0.5754], ["C", 0.4969, 0.3302, 0.5773], ["C", 0.667, 0.6665, 0.5755], ["C", 0.8314, 0.9998, 0.5776], ["C", 0.6648, 0.1658, 0.5762], ["C", 0.8305, 0.4992, 0.5752], ["C", 0.9985, 0.8339, 0.5754], ["C", 0.0, 0.3351, 0.5763], ["Si", 0.1661, 0.6666, 0.535], ["Si", 0.3329, 0.9997, 0.5353], ["Si", 0.1662, 0.1668, 0.5353], ["Si", 0.3336, 0.5008, 0.5358], ["Si", 0.4999, 0.8335, 0.5352], ["Si", 0.4993, 0.3324, 0.5357], ["Si", 0.6668, 0.6667, 0.5351], ["Si", 0.8329, 0.9999, 0.5358], ["Si", 0.6662, 0.1662, 0.5353], ["Si", 0.8326, 0.4997, 0.5349], ["Si", 0.9997, 0.8334, 0.5349], ["Si", 0.0001, 0.3336, 0.5353], ["C", 0.1667, 0.5, 0.5217], ["C", 0.3333, 0.8333, 0.5217], ["C", 0.1667, 1.0, 0.5217], ["C", 0.3333, 0.3333, 0.5217], ["C", 0.5, 0.6667, 0.5217], ["C", 0.5, 0.1667, 0.5217], ["C", 0.6667, 0.5, 0.5217], ["C", 0.8333, 0.8333, 0.5217], ["C", 0.6667, 1.0, 0.5217], ["C", 0.8333, 0.3333, 0.5217], ["C", 0.0, 0.6667, 0.5217], ["C", 0.0, 0.1667, 0.5217], ["Si", 0.1667, 0.5, 0.4809], ["Si", 0.3333, 0.8333, 0.4809], ["Si", 0.1667, 1.0, 0.4809], ["Si", 0.3333, 0.3333, 0.4809], ["Si", 0.5, 0.6667, 0.4809], ["Si", 0.5, 0.1667, 0.4809], ["Si", 0.6667, 0.5, 0.4809], ["Si", 0.8333, 0.8333, 0.4809], ["Si", 0.6667, 1.0, 0.4809], ["Si", 0.8333, 0.3333, 0.4809], ["Si", 0.0, 0.6667, 0.4809], ["Si", 0.0, 0.1667, 0.4809], ["C", 0.1667, 0.6667, 0.4674], ["C", 0.3333, 0.0, 0.4674], ["C", 0.1667, 0.1667, 0.4674], ["C", 0.3333, 0.5, 0.4674], ["C", 0.5, 0.8333, 0.4674], ["C", 0.5, 0.3333, 0.4674], ["C", 0.6667, 0.6667, 0.4674], ["C", 0.8333, 0.0, 0.4674], ["C", 0.6667, 0.1667, 0.4674], ["C", 0.8333, 0.5, 0.4674], ["C", 0.0, 0.8333, 0.4674], ["C", 0.0, 0.3333, 0.4674], ["Si", 0.1667, 0.6667, 0.4268], ["Si", 0.3333, 0.0, 0.4268], ["Si", 0.1667, 0.1667, 0.4268], ["Si", 0.3333, 0.5, 0.4268], ["Si", 0.5, 0.8333, 0.4268], ["Si", 0.5, 0.3333, 0.4268], ["Si", 0.6667, 0.6667, 0.4268], ["Si", 0.8333, 0.0, 0.4268], ["Si", 0.6667, 0.1667, 0.4268], ["Si", 0.8333, 0.5, 0.4268], ["Si", 0.0, 0.8333, 0.4268], ["Si", 0.0, 0.3333, 0.4268], ["C", 1.0, 0.5, 0.4134], ["C", 0.1667, 0.8333, 0.4134], ["C", 0.0, 0.0, 0.4134], ["C", 0.1667, 0.3333, 0.4134], ["C", 0.3333, 0.6667, 0.4134], ["C", 0.3333, 0.1667, 0.4134], ["C", 0.5, 0.5, 0.4134], ["C", 0.6667, 0.8333, 0.4134], ["C", 0.5, 1.0, 0.4134], ["C", 0.6667, 0.3333, 0.4134], ["C", 0.8333, 0.6667, 0.4134], ["C", 0.8333, 0.1667, 0.4134], ["Si", 1.0, 0.5, 0.3727], ["Si", 0.1667, 0.8333, 0.3727], ["Si", 0.0, 0.0, 0.3727], ["Si", 0.1667, 0.3333, 0.3727], ["Si", 0.3333, 0.6667, 0.3727], ["Si", 0.3333, 0.1667, 0.3727], ["Si", 0.5, 0.5, 0.3727], ["Si", 0.6667, 0.8333, 0.3727], ["Si", 0.5, 1.0, 0.3727], ["Si", 0.6667, 0.3333, 0.3727], ["Si", 0.8333, 0.6667, 0.3727], ["Si", 0.8333, 0.1667, 0.3727], ["C", 0.1667, 0.6667, 0.3591], ["C", 0.3333, 0.0, 0.3591], ["C", 0.1667, 0.1667, 0.3591], ["C", 0.3333, 0.5, 0.3591], ["C", 0.5, 0.8333, 0.3591], ["C", 0.5, 0.3333, 0.3591], ["C", 0.6667, 0.6667, 0.3591], ["C", 0.8333, 0.0, 0.3591], ["C", 0.6667, 0.1667, 0.3591], ["C", 0.8333, 0.5, 0.3591], ["C", 0.0, 0.8333, 0.3591], ["C", 0.0, 0.3333, 0.3591], ["H", 0.1667, 0.6667, 0.3361], ["H", 0.3333, 0.0, 0.3361], ["H", 0.1667, 0.1667, 0.3361], ["H", 0.3333, 0.5, 0.3361], ["H", 0.5, 0.8333, 0.3361], ["H", 0.5, 0.3333, 0.3361], ["H", 0.6667, 0.6667, 0.3361], ["H", 0.8333, 0.0, 0.3361], ["H", 0.6667, 0.1667, 0.3361], ["H", 0.8333, 0.5, 0.3361], ["H", 0.0, 0.8333, 0.3361], ["H", 0.0, 0.3333, 0.3361], ["Si", 0.0031, 0.4982, 0.9998], ["Si", 0.1673, 0.833, 0.0012], ["Si", 0.0001, 0.9984, 0.0004], ["Si", 0.1668, 0.3327, 0.0004], ["Si", 0.3355, 0.668, 0.0007], ["Si", 0.3317, 0.1637, 0.0005], ["Si", 0.5038, 0.5051, 0.999], ["Si", 0.666, 0.8339, 0.9989], ["Si", 0.4995, 0.9998, 1.0], ["Si", 0.6661, 0.3317, 0.9974], ["Si", 0.837, 0.6641, 0.999], ["Si", 0.8348, 0.1656, 0.9996], ["C", 0.1677, 0.6668, 0.0134], ["C", 0.3337, 0.9997, 0.0139], ["C", 0.1665, 0.1659, 0.0134], ["C", 0.3341, 0.5, 0.0132], ["C", 0.5006, 0.8336, 0.0134], ["C", 0.4997, 0.3332, 0.012], ["C", 0.6708, 0.6689, 0.0128], ["C", 0.834, 0.9991, 0.013], ["C", 0.668, 0.1666, 0.0125], ["C", 0.8344, 0.4968, 0.0125], ["C", 0.0008, 0.833, 0.0135], ["C", 0.0005, 0.3317, 0.0136], ["Si", 0.1666, 0.6666, 0.0541], ["Si", 0.3334, 1.0, 0.0543], ["Si", 0.1665, 0.1666, 0.0542], ["Si", 0.3335, 0.4999, 0.0539], ["Si", 0.5002, 0.8333, 0.054], ["Si", 0.5001, 0.3333, 0.0533], ["Si", 0.6675, 0.6672, 0.0535], ["Si", 0.8333, 0.9995, 0.0538], ["Si", 0.6672, 0.1671, 0.0535], ["Si", 0.8331, 0.4989, 0.0534], ["Si", 0.9997, 0.8332, 0.0541], ["Si", 0.9996, 0.3328, 0.0541], ["C", 0.1667, 0.5, 0.0676], ["C", 0.3333, 0.8333, 0.0676], ["C", 0.1667, 1.0, 0.0676], ["C", 0.3333, 0.3333, 0.0676], ["C", 0.5, 0.6667, 0.0676], ["C", 0.5, 0.1667, 0.0676], ["C", 0.6667, 0.5, 0.0676], ["C", 0.8333, 0.8333, 0.0676], ["C", 0.6667, 1.0, 0.0676], ["C", 0.8333, 0.3333, 0.0676], ["C", 0.0, 0.6667, 0.0676], ["C", 0.0, 0.1667, 0.0676], ["Si", 0.1667, 0.5, 0.1083], ["Si", 0.3333, 0.8333, 0.1083], ["Si", 0.1667, 1.0, 0.1083], ["Si", 0.3333, 0.3333, 0.1083], ["Si", 0.5, 0.6667, 0.1083], ["Si", 0.5, 0.1667, 0.1083], ["Si", 0.6667, 0.5, 0.1083], ["Si", 0.8333, 0.8333, 0.1083], ["Si", 0.6667, 1.0, 0.1083], ["Si", 0.8333, 0.3333, 0.1083], ["Si", 0.0, 0.6667, 0.1083], ["Si", 0.0, 0.1667, 0.1083], ["C", 0.1667, 0.6667, 0.1218], ["C", 0.3333, 0.0, 0.1218], ["C", 0.1667, 0.1667, 0.1218], ["C", 0.3333, 0.5, 0.1218], ["C", 0.5, 0.8333, 0.1218], ["C", 0.5, 0.3333, 0.1218], ["C", 0.6667, 0.6667, 0.1218], ["C", 0.8333, 0.0, 0.1218], ["C", 0.6667, 0.1667, 0.1218], ["C", 0.8333, 0.5, 0.1218], ["C", 0.0, 0.8333, 0.1218], ["C", 0.0, 0.3333, 0.1218], ["Si", 0.1667, 0.6667, 0.1624], ["Si", 0.3333, 0.0, 0.1624], ["Si", 0.1667, 0.1667, 0.1624], ["Si", 0.3333, 0.5, 0.1624], ["Si", 0.5, 0.8333, 0.1624], ["Si", 0.5, 0.3333, 0.1624], ["Si", 0.6667, 0.6667, 0.1624], ["Si", 0.8333, 0.0, 0.1624], ["Si", 0.6667, 0.1667, 0.1624], ["Si", 0.8333, 0.5, 0.1624], ["Si", 0.0, 0.8333, 0.1624], ["Si", 0.0, 0.3333, 0.1624], ["C", 1.0, 0.5, 0.1758], ["C", 0.1667, 0.8333, 0.1758], ["C", 0.0, 0.0, 0.1758], ["C", 0.1667, 0.3333, 0.1758], ["C", 0.3333, 0.6667, 0.1758], ["C", 0.3333, 0.1667, 0.1758], ["C", 0.5, 0.5, 0.1758], ["C", 0.6667, 0.8333, 0.1758], ["C", 0.5, 1.0, 0.1758], ["C", 0.6667, 0.3333, 0.1758], ["C", 0.8333, 0.6667, 0.1758], ["C", 0.8333, 0.1667, 0.1758], ["Si", 1.0, 0.5, 0.2165], ["Si", 0.1667, 0.8333, 0.2165], ["Si", 0.0, 0.0, 0.2165], ["Si", 0.1667, 0.3333, 0.2165], ["Si", 0.3333, 0.6667, 0.2165], ["Si", 0.3333, 0.1667, 0.2165], ["Si", 0.5, 0.5, 0.2165], ["Si", 0.6667, 0.8333, 0.2165], ["Si", 0.5, 1.0, 0.2165], ["Si", 0.6667, 0.3333, 0.2165], ["Si", 0.8333, 0.6667, 0.2165], ["Si", 0.8333, 0.1667, 0.2165], ["C", 0.1667, 0.6667, 0.2301], ["C", 0.3333, 0.0, 0.2301], ["C", 0.1667, 0.1667, 0.2301], ["C", 0.3333, 0.5, 0.2301], ["C", 0.5, 0.8333, 0.2301], ["C", 0.5, 0.3333, 0.2301], ["C", 0.6667, 0.6667, 0.2301], ["C", 0.8333, 0.0, 0.2301], ["C", 0.6667, 0.1667, 0.2301], ["C", 0.8333, 0.5, 0.2301], ["C", 0.0, 0.8333, 0.2301], ["C", 0.0, 0.3333, 0.2301], ["H", 0.1667, 0.6667, 0.2531], ["H", 0.3333, 0.0, 0.2531], ["H", 0.1667, 0.1667, 0.2531], ["H", 0.3333, 0.5, 0.2531], ["H", 0.5, 0.8333, 0.2531], ["H", 0.5, 0.3333, 0.2531], ["H", 0.6667, 0.6667, 0.2531], ["H", 0.8333, 0.0, 0.2531], ["H", 0.6667, 0.1667, 0.2531], ["H", 0.8333, 0.5, 0.2531], ["H", 0.0, 0.8333, 0.2531], ["H", 0.0, 0.3333, 0.2531], ["Nb", 0.1257, 0.9756, 0.8763], ["O", 0.0103, 0.9976, 0.6252], ["O", 0.3805, 0.4599, 0.8515], ["O", 0.1535, 0.8267, 0.6245], ["O", 0.6963, 0.1999, 0.9009], ["Nb", 0.3502, 0.8443, 0.6527], ["O", 0.6379, 0.5373, 0.8418], ["O", 0.023, 0.4955, 0.9646], ["O", 0.3079, 0.4737, 0.9138], ["Nb", 0.819, 0.3296, 0.6518], ["O", 0.6611, 0.3298, 0.9624], ["O", 0.514, 0.577, 0.7078], ["O", 0.4393, 0.9706, 0.8189], ["O", 0.1497, 0.6032, 0.9109], ["Nb", 0.8746, 0.0453, 0.8308], ["O", 0.6999, 0.0403, 0.8498], ["O", 0.1648, 0.6816, 0.6703], ["O", 0.0224, 0.088, 0.802], ["O", 0.2418, 0.2259, 0.6741], ["O", 0.7311, 0.7648, 0.6745], ["O", 0.1884, 0.6753, 0.7303], ["O", 0.0133, 0.8259, 0.6749], ["O", 0.685, 0.3323, 0.625], ["Nb", 0.1965, 0.371, 0.6657], ["O", 0.1892, 0.9316, 0.7879], ["O", 0.8454, 0.1603, 0.9639], ["O", 0.0345, 0.9567, 0.7366], ["O", 0.9867, 0.5079, 0.6241], ["Nb", 0.7623, 0.2417, 0.863], ["La", 0.7552, 0.1654, 0.7458], ["Nb", 0.6423, 0.5071, 0.7193], ["Nb", 0.5588, 0.66, 0.8527], ["O", 0.4917, 0.9985, 0.9652], ["Nb", 0.516, 0.2634, 0.765], ["O", 0.3659, 0.5433, 0.6625], ["Nb", 0.1237, 0.1795, 0.7665], ["O", 0.8915, 0.5122, 0.6763], ["O", 0.1668, 0.3336, 0.6253], ["La", 0.4549, 0.3518, 0.9306], ["O", 0.0159, 0.859, 0.9106], ["La", 0.7392, 0.9842, 0.6605], ["O", 0.4877, 0.9905, 0.6251], ["La", 0.2442, 0.9318, 0.7368], ["O", 0.0214, 0.3245, 0.9164], ["O", 0.9235, 0.4042, 0.7287], ["La", 0.7573, 0.7429, 0.9299], ["O", 0.5105, 0.5215, 0.9644], ["La", 0.8479, 0.4503, 0.9265], ["O", 0.6216, 0.4684, 0.6762], ["Nb", 0.5595, 0.885, 0.8098], ["Nb", 0.482, 0.3411, 0.8465], ["O", 0.2634, 0.136, 0.8516], ["O", 0.8196, 0.6767, 0.7224], ["O", 0.9635, 0.9767, 0.8592], ["O", 0.5393, 0.4648, 0.7562], ["La", 0.1535, 0.4537, 0.8716], ["Nb", 0.158, 0.0382, 0.6554], ["O", 0.9565, 0.2338, 0.8459], ["Nb", 0.9914, 0.6764, 0.6509], ["O", 0.1598, 0.3294, 0.9645], ["O", 0.3309, 0.6636, 0.9649], ["La", 0.6038, 0.981, 0.9288], ["Nb", 0.2013, 0.5181, 0.9392], ["O", 0.4833, 0.8562, 0.6772], ["O", 0.2883, 0.9795, 0.6716], ["O", 0.146, 0.1405, 0.9167], ["O", 0.6904, 0.5188, 0.9142], ["O", 0.3123, 0.1445, 0.9645], ["O", 0.29, 0.0102, 0.9075], ["O", 0.7208, 0.192, 0.678], ["O", 0.4121, 0.2189, 0.8064], ["O", 0.9168, 0.4262, 0.8721], ["O", 0.8525, 0.663, 0.9644], ["O", 0.4343, 0.7247, 0.8369], ["O", 0.5938, 0.729, 0.8889], ["O", 0.0086, 0.0031, 0.9639], ["O", 0.2909, 0.174, 0.7506], ["O", 0.6841, 0.297, 0.78], ["O", 0.2274, 0.3727, 0.7753], ["O", 0.5253, 0.5078, 0.6243], ["O", 0.4774, 0.3009, 0.883], ["Nb", 0.8902, 0.8869, 0.709], ["O", 0.4783, 0.0753, 0.7516], ["O", 0.85, 0.6679, 0.6241], ["Nb", 0.0691, 0.5223, 0.7058], ["O", 0.9829, 0.0349, 0.6795], ["O", 0.2985, 0.1392, 0.6249], ["O", 0.8386, 0.014, 0.9157], ["O", 0.633, 0.2756, 0.8434], ["La", 0.3708, 0.5718, 0.747], ["Nb", 0.1735, 0.9811, 0.9392], ["O", 0.6465, 0.8115, 0.6247], ["O", 0.3289, 0.7002, 0.624], ["O", 0.7627, 0.9469, 0.7178], ["Nb", 0.9895, 0.1568, 0.9355], ["O", 0.0118, 0.3604, 0.6696], ["O", 0.618, 0.3219, 0.7255], ["O", 0.485, 0.7871, 0.7767], ["O", 0.7016, 0.8229, 0.8269], ["O", 0.7428, 0.0418, 0.7952], ["O", 0.9852, 0.1836, 0.7453], ["Nb", 0.2907, 0.0116, 0.8197], ["O", 0.6628, 0.8439, 0.9638], ["Nb", 0.5701, 0.5961, 0.6616], ["O", 0.8348, 0.1858, 0.6253], ["O", 0.1982, 0.4462, 0.7078], ["O", 0.1686, 0.8445, 0.9652], ["O", 0.162, 0.867, 0.8504]]}, "definitions": "The barrier for holes is the channel's valence edge less the insulator's, and that for electrons is the insulator's conduction edge less the channel's. By our own rule, the glass's valence edge passes over one filled level for every 20 anions, which in oxides usually puts it 0.2 to 0.7 eV under the highest, and with nitrogen can put it further. Its conduction edge passes over up to as many empty levels that are spread over fewer than ten atoms.", "run_times": ["r²SCAN and HSE06 on the channel's crystal (8 atoms): 8 s on 16 vCPUs (Intel Xeon).", "melt, quench and vibrations of the glass with PET-MAD, 6 runs (96 atoms): 1,632 to 2,655 s each on 4 vCPUs (AMD EPYC).", "r²SCAN relaxation of the glass in the DFT code, 6 runs (96 atoms): 173 to 681 s each on 16 vCPUs (AMD EPYC, Intel Xeon).", "levels of the glass in the DFT code, once with HSE06 and twice with dielectric-dependent PBE0, 6 runs (96 atoms): 316 to 1,322 s each on 16 vCPUs (AMD EPYC, Intel Xeon).", "melt and quench of the insulator on the channel with PET-MAD, 10 runs (276 atoms): 1,242 to 2,063 s each on 16 vCPUs (AMD EPYC).", "r²SCAN relaxation of the stack in the DFT code, 10 runs (372 atoms): 257 to 844 s each on 16 vCPUs (AMD EPYC, Intel Xeon)."]}